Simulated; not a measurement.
{"formula": "Ba6RhAu2O", "space_group": "P2_1/c", "property": "Mössbauer parameters", "of": {"nucleus": "197Au"}, "method": {"name": "r²SCAN", "program": "dft", "known_error": "Those of linear gold(I) were 11 to 38% too small, and those of square-planar gold(III) up to 1.9 mm/s off, most of all where the measured one is near zero."}, "notes": ["Spin–orbit coupling is left out, which can move the gradients at and beside Au. In our tests it moved some heavy elements' by next to nothing, and Bi's in Bi₂Se₃ by over half.", "The line was fitted to shifts from −1.47 to +2.45 mm/s, so one outside that range may be further off."], "structure": {"cell": {"a": 7.559, "b": 8.278, "c": 13.34, "beta": 124.35}, "sites": [["Ba", "4e", 0.1447, 0.1789, 0.4467], ["Ba", "4e", 0.2678, 0.6939, 0.4424], ["Ba", "4e", 0.3754, 0.0297, 0.2628], ["Rh", "2a", 0, 0, 0], ["Au", "4e", 0.2081, 0.0961, 0.7484], ["O", "2d", 0.5, 0, 0.5]], "relaxed_in": "r²SCAN", "starting_structure": "a calculated one from the Alexandria database"}, "values": {"sites": {"Au": {"isomer_shift_mm_per_s": null, "quadrupole_splitting_mm_per_s": 0.95, "Vzz_1e21_V_per_m2": 8.39, "asymmetry": 0.63, "Vzz_axis": "towards a neighbouring Ba"}}}, "ground_state": {"method": "r²SCAN", "program": "dft", "energy_above_hull_meV_per_atom": 65, "magnetic_order": "none"}, "notes_on_the_results": {"notes": ["The parameters are for atoms at rest. Velocities are for the γ ray of 77.3 keV. The splitting has the sign of eQVzz, for the ground level's tabulated quadrupole moment Q of +547 mb (Stone, IAEA, INDC(NDS)-0833, 2021).", "At Au the isomer shift comes out as +7.27 mm/s.", "By Löwdin's projections in the DFT code, Au's d orbitals hold 9.71 electrons, and dxy + dx²−y² − (dxz + dyz)/2 − dz² is +0.01, with z along the axis of Vzz. These counts move charge from anions to cations, so they compare only between sites with like neighbours, and to about 0.03 electron. A positive imbalance makes Vzz more positive, but uneven p orbitals, which aren't counted, often outweigh it.", "The isomer shift is against a source in Pt, from the density at the nucleus by a straight line that is fitted to the measured shifts of 12 sites. It misses those by nearly a fifth of their range, so the shift isn't given as a value."]}, "run_times": {"this_property": ["r²SCAN single point with electric field gradients (20 atoms, 294 k-points): 43 s on 16 vCPUs (Intel Xeon).", "r²SCAN single point with electric field gradients on a coarser k-mesh as a check (20 atoms, 140 k-points): 3.8 min on 4 vCPUs (Intel Xeon).", "r²SCAN single point (20 atoms, 140 k-points): 34 s on 16 vCPUs (AMD EPYC).", "Together these used 36 vCPU-minutes."]}}